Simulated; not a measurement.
{"formula": "CsZnPS4", "space_group": "P2_1/m", "property": "electric field gradients and quadrupole couplings", "method": {"name": "r²SCAN+rVV10", "program": "dft", "known_error": "In our tests on 74 crystals, 83 quadrupole couplings of various elements lay typically 10% from the measured ones, and within 25% four times in five, though small ones can be far off."}, "notes": ["The gradients are for atoms at rest. Vzz is the tensor's principal value of largest size. A coupling is the size of eQVzz/h, for the isotope's tabulated quadrupole moment Q (Stone, IAEA, INDC(NDS)-0833, 2021). A site's number counts its element's sites in the structure's order.", "The remaining notes are on the crystal's structure and ground state.", "The gap in r²SCAN+rVV10 is typically 20 to 30% too narrow, by our tests."], "caution": "Some of these results are doubtful; see the notes after them.", "structure": {"cell": {"a": 5.825, "b": 7.275, "c": 9.285, "beta": 108.27}, "sites": [["Cs", "2e", 0.2058, 0.25, 0.3829], ["Zn", "2e", 0.6537, 0.25, 0.822], ["P", "2e", 0.1458, 0.25, 0.7963], ["S", "2e", 0.8272, 0.25, 0.6179], ["S", "2e", 1.0389, 0.25, 0.986], ["S", "4f", 0.3528, 0.0252, 0.786]], "relaxed_in": "r²SCAN+rVV10", "starting_structure": "a calculated one from the Alexandria database"}, "values": {"sites": {"Cs": {"Vzz_1e21_V_per_m2": 2.45, "asymmetry": 0.81, "isotope": "133Cs", "quadrupole_coupling_size_MHz": 0.203, "highest_NQR_line_MHz": 0.041}, "Zn": {"Vzz_1e21_V_per_m2": -4.67, "asymmetry": 0.55, "Vzz_axis": "towards a neighbouring S", "isotope": "67Zn", "quadrupole_coupling_size_MHz": 13.8, "highest_NQR_line_MHz": 3.92}, "P": {"Vzz_1e21_V_per_m2": 1.02, "asymmetry": 0.46}, "S1": {"Vzz_1e21_V_per_m2": 17.6, "asymmetry": 0.35, "isotope": "33S", "quadrupole_coupling_size_MHz": 29.5, "highest_NQR_line_MHz": 15.0}, "S2": {"Vzz_1e21_V_per_m2": 18.4, "asymmetry": 0.62, "isotope": "33S", "quadrupole_coupling_size_MHz": 30.8, "highest_NQR_line_MHz": 16.4}, "S3": {"Vzz_1e21_V_per_m2": 17.7, "asymmetry": 0.52, "isotope": "33S", "quadrupole_coupling_size_MHz": 29.7, "highest_NQR_line_MHz": 15.5}}}, "ground_state": {"method": "r²SCAN+rVV10", "program": "dft", "energy_above_hull_meV_per_atom": 52, "magnetic_order": "none"}, "notes_on_the_results": {"notes": ["Where the asymmetry is near 1, Vzz's sign and axis say little."]}, "run_times": {"this_property": ["r²SCAN+rVV10 single point with electric field gradients (14 atoms, 120 k-points): 10 s on 16 vCPUs (Intel Xeon)."]}}